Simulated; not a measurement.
{"formula": "CaSc5Se6", "space_group": "C2/m", "property": "plasma frequency and Fermi velocity", "method": {"name": "r²SCAN", "program": "The DFT code and BoltzTraP2 26.3.1", "known_error": "In our tests on 28 metals, its plasma frequencies missed the measured ones by 13% in the median and were mostly too high, most of all in the magnets Fe and FeSn, at 1.7 and 2.6 times the measured."}, "notes": ["BoltzTraP2 interpolated the bands from 15620 irreducible k-points. The sums over the Fermi surface are at 300 K, without spin–orbit coupling. The plasma frequency is Drude's, unscreened. All electrons are taken to have one mean free path λ, which isn't calculated. Correlations that make electrons heavier are left out."], "values": {"plasma_frequency_eV": 3.94, "rms_fermi_velocity_1e5_m_per_s": 4.97, "resistivity_times_mean_free_path_1e-16_ohm_m2": 16.8, "lowest_plasma_frequency_eV": 3.3, "highest_plasma_frequency_eV": 4.45, "resistivity_times_mean_free_path_along_best_axis_1e-16_ohm_m2": 13.4, "resistivity_times_mean_free_path_along_worst_axis_1e-16_ohm_m2": 22.4}, "structure": {"cell": {"a": 6.76, "b": 11.714, "c": 6.784, "beta": 109.5}, "sites": [["Ca", "2a", 0, 0, 0], ["Sc", "2d", 0, 0.5, 0.5], ["Sc", "4g", 0, 0.3345, 0], ["Sc", "4h", 0, 0.1594, 0.5], ["Se", "4i", 0.258, 0, 0.7487], ["Se", "8j", 0.2434, 0.3284, 0.7427]], "relaxed_in": "r²SCAN", "starting_structure": "a calculated one from the Alexandria database"}, "ground_state": {"method": "r²SCAN", "program": "dft", "energy_above_hull_meV_per_atom": 51, "magnetic_order": "none"}, "notes_on_the_results": {"notes": ["The plasma frequency is 4.45 eV along [101], 3.97 along b and 3.30 along [10−1], with a root mean square of 3.94. On their own k-mesh, these sums have 0.51 states per eV and atom at the Fermi level.", "The resistivity times λ is 13.4 × 10⁻¹⁶ Ω m² at 2° from [101], 16.8 along b and 22.4 at 2° from [10−1], with a harmonic mean of 16.8."]}, "run_times": {"this_property": ["r²SCAN single point with band energies, 21 runs (12 atoms, 192 k-points): from 13 s (bands at 94 k-points) to 89 s (bands at 1,735 k-points) on 16 vCPUs (AMD EPYC), summing to 19 min.", "BoltzTraP2, band interpolation and Boltzmann transport, 4 runs (12 atoms): from 4 s (7 bands, 94 irreducible k-points) to 15 s (8 bands, 1,686 irreducible k-points) on 4 vCPUs (AMD EPYC), summing to 30 s.", "BoltzTraP2, band interpolation and Boltzmann transport, 2 runs (12 atoms, 8 bands): 57 s (4,906 irreducible k-points) and 23 min (15,620 irreducible k-points) on 32 vCPUs.", "Together these used 18 vCPU-hours."]}}